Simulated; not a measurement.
{"formula": "C9H7N5", "space_group": "P-1", "property": "band gap", "method": {"name": "HSE06, without phonons or spin–orbit coupling, but for the values that name the coupling", "program": "dft", "known_error": "In our tests on crystals of molecules or rare-gas atoms, HSE06's gap was 2 to 4.6 eV narrower than our G₀W₀'s and 3.8 narrower than one measured band gap, though 0.3 above one edge of absorption."}, "notes": ["HSE06's band edges were sought on its k-mesh, at points where the ground state's bands lie at or near their edges, and where its own levels pointed to a narrower gap. So a place that symmetry doesn't fix is usually taken from those bands, and is only rough.", "Coordinates of k are in the reciprocal axes of the conventional cell."], "structure": {"cell": {"a": 5.673, "b": 7.107, "c": 11.069, "alpha": 78.58, "beta": 77.75, "gamma": 73.15}, "sites": [["C", "2i", 0.0644, 0.2613, 0.1424], ["C", "2i", 0.097, 0.5107, 0.2517], ["C", "2i", 0.1338, 0.3718, 0.7759], ["C", "2i", 0.1681, 0.6216, 0.8853], ["C", "2i", 0.1697, 0.0763, 0.0969], ["C", "2i", 0.1972, 0.3272, 0.2113], ["C", "2i", 0.2429, 0.1737, 0.7299], ["C", "2i", 0.2659, 0.4388, 0.844], ["C", "2i", 0.2559, 0.7807, 0.5071], ["H", "2i", 0.0658, 0.7752, 0.5448], ["H", "2i", 0.0995, 0.1202, 0.7061], ["H", "2i", 0.2001, 0.5628, 0.3043], ["H", "2i", 0.2653, 0.6741, 0.9407], ["H", "2i", 0.3394, 0.0638, 0.799], ["H", "2i", 0.3764, 0.237, 0.2336], ["H", "2i", 0.4443, 0.3458, 0.8662], ["N", "2i", 0.2551, 0.9262, 0.0591], ["N", "2i", 0.3384, 0.8177, 0.3854], ["N", "2i", 0.3618, 0.23, 0.5036], ["N", "2i", 0.4254, 0.1901, 0.6158], ["N", "2i", 0.4357, 0.7516, 0.5762]], "relaxed_in": "r²SCAN+rVV10", "starting_structure": "a measured one from the Crystallography Open Database"}, "values": {"band_gap_eV": 4.65, "gap_type": "indirect, but nearly direct", "valence_top_at": "near k = (0.41, 0, −0.07)", "conduction_bottom_at": "zone-boundary point k = (0.5, 0, 0.5)", "least_direct_gap_eV": 4.66, "least_direct_gap_at": "zone-boundary point k = (0.5, 0, 0.5)", "band_gap_with_spin_orbit_eV": 4.65}, "ground_state": {"method": "r²SCAN+rVV10", "program": "dft", "energy_above_hull_meV_per_atom": 303, "band_gap_eV": 3.88, "magnetic_order": "none"}, "notes_on_the_results": {"notes": ["At their nearest, the two edges' k-points lie 0.29 Å⁻¹ apart.", "Spin–orbit coupling doesn't change the gap in r²SCAN on this structure, and so is taken not to change HSE06's.", "The remaining notes are on the crystal's structure and ground state.", "Its volume ends 8% smaller than in the measured structure from which it began. The calculation leaves out thermal and zero-point expansion."]}, "run_times": {"this_property": ["HSE06 single point with band energies (42 atoms, 18 k-points, bands at 7 k-points): 34 s on 16 vCPUs (AMD EPYC).", "r²SCAN single point, 2 runs (42 atoms): 5 s (24 k-points) and 10 s (112 k-points) on 16 vCPUs (AMD EPYC).", "r²SCAN single point with band energies, 3 runs (42 atoms, 24 k-points): from 10 s (bands at 30 k-points) to 13 s (bands at 60 k-points) on 16 vCPUs (AMD EPYC), summing to 35 s.", "r²SCAN+SOC single point with band energies (42 atoms, 24 k-points, with a search for the band edges over many further k-points): 19 s on 16 vCPUs (AMD EPYC).", "Together these used 27 vCPU-minutes.", "Of these, the runs added for a study of the band edges with spin–orbit coupling (methods run: r²SCAN, r²SCAN+SOC) used 18 vCPU-minutes.", "A calculation may also rest on runs that weren't added for it."]}}